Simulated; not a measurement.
{"material": "amorphous SiO₂/largely crystalline HfO₂ with an oxide layer of 75% Sn and 25% Nd", "family": "dipole layers between amorphous silica and largely crystalline hafnia", "design": {"dopant": "Sn", "codopant": "Nd", "share": 25}, "added_cations_1e14_per_cm2": {"Nd": 1.81, "Sn": 5.44}, "method": "Learned potentials made this structure. NEP89 quenched the two films, and PET-MAD relaxed them, and then, with every mass set to 25 u, melted the middle of the stack at 5000 K, held it at 3200 K for 4.5 ps, cooled it to 1400 K in 9 ps and then to 100 K, and relaxed it. r²SCAN in our DFT code at 500 eV (PAW, Γ point, dipole correction) then relaxed it for up to 12 steps, towards 0.12 eV/Å. Atoms tagged 0 stayed where the potentials put them, and those tagged 2 moved as one body. The undoped stacks' and crystalline oxides' values were calculated beforehand in our DFT code, with the same PAW files. A threshold shift is the vacuum step of a blank, which is the same stack with a layer of HfO₂, less this stack's. The learned potential is poor for open 4f shells, so it melted La in place of Nd, and only the DFT relaxation tells the two apart. There Nd is trivalent, with its 4f electrons held in the core, so their levels are left out of the gap.", "check_against_measurements": "This method missed its check: for six elements, differences between mean shifts were 0.32 V off, where 0.25 was allowed and predicting no change gives 0.44. That supports a large change's direction, and not its size. The other quantities are unchecked. No measured shift was compared for Nd. No measured shift was compared for Sn.", "limits": "There is no silicon channel, gate metal or fixed charge, and the layer was put at the interface by hand. The potentials have no explicit long-range electrostatics. PET-MAD's energies favour large dipoles more than r²SCAN's do, so it probably exaggerates differences between layers. The slab's free faces can set its gap. The melt's height is fixed by an assumed volume for each oxide, which the added thickness mostly repeats.", "note": "This is one small glass. Its step scatters from glass to glass by 0.6 to 1.2 V, depending on the layer, so only the mean of many is a prediction. A state's shares are as our DFT code divides it among the atoms, and another division would give other shares.", "caution": "Some of these results are doubtful; see the notes after them.", "zero_of_the_shifts": "The blank only adds HfO₂ to HfO₂, which should shift nothing, yet its vacuum step lies 0.26 ± 0.05 V from that of the stack with no layer, for an unknown cause. So the zero of these shifts is unsure by about that much, and those from the blank were mostly more negative than the measured ones. This layer's mean shift is negative from the blank and positive from the stack with no layer, so the calculation doesn't show which way it moves a threshold.", "threshold_shift_of_all_cells_V": {"mean": -0.174, "standard_error": 0.07, "cells": 122, "mean_from_the_stack_with_no_layer": 0.072}, "r2SCAN": {"vacuum_step_hafnia_less_silica_eV": -2.082, "slab_gap_eV": 3.234, "highest_filled_state_shares": {"Si": 0.02, "O": 0.96, "Hf": 0.01, "Sn": 0.01, "Nd": 0.01}, "lowest_empty_state_shares": {"Si": 0.01, "O": 0.6, "Hf": 0.04, "Sn": 0.33, "Nd": 0.02}, "threshold_shift_V": 0.23, "largest_force_left_eV_per_angstrom": 0.067, "dopants": {"Nd": {"effective_coordination_number": 5.62, "oxygen_bond_angstrom": 2.428, "share_of_its_oxygens_on_Si": 0.5, "share_of_its_oxygens_on_Hf": 0.42}, "Sn": {"effective_coordination_number": 4.43, "oxygen_bond_angstrom": 1.982, "share_of_its_oxygens_on_Si": 0.5, "share_of_its_oxygens_on_Hf": 0.38}}, "Si_O_Si_bridges": 40, "oxygens_on_one_Si": 16, "O_O_bonds": 0}, "structure_from_the_learned_potentials": {"cell_angstrom": [10.5, 10.5, 29.0], "elements": "Si Si Si O O O O O Si O O O O O O O O O Si O Si O O O Si O O O O O Si O Si O O Si Si O Si Si Si O O O Si O O O Si O O Si O Si Si O O O O O O O O Si O O O Si Si O Si Si Hf O O Hf Hf O Hf O O O O O O Hf O Hf O Hf Hf O O Hf Hf O O O O Hf O O Hf O O O O Hf Hf Hf O Hf O O O O O Hf O O O O O Hf O Hf Hf O Hf O O O Hf O Hf O O O O O Hf O O O O O O O Sn Sn O Sn O O O O O O Nd O O Sn Nd O Sn O Sn", "tags": "10100011001001011011010010101011010110001111011001101101000110010101100012212221222112122222121212221112112111221111212111212122111122222121112111111111111111111111111", "positions_angstrom": [[5.37, 7.624, 11.343], [5.356, 6.507, 5.748], [5.549, 1.57, 9.09], [4.18, 5.397, 5.588], [1.628, 4.806, 5.516], [1.114, 8.47, 7.682], [4.975, 2.384, 10.358], [4.738, 4.242, 12.536], [8.049, 5.33, 5.96], [6.78, 2.412, 8.413], [9.9, 1.982, 13.084], [6.089, 2.103, 5.896], [2.906, 4.525, 7.812], [1.94, 1.441, 12.871], [0.042, 10.028, 5.884], [6.789, 0.944, 12.109], [6.668, 6.789, 11.885], [6.75, 5.894, 5.155], [2.923, 5.599, 8.98], [5.447, 9.165, 11.857], [1.043, 8.726, 6.09], [5.426, 7.795, 9.722], [2.514, 9.02, 5.531], [9.442, 9.755, 8.216], [0.274, 2.015, 9.364], [4.476, 9.098, 7.435], [4.088, 6.774, 11.884], [7.927, 3.803, 6.469], [10.481, 9.998, 12.566], [8.487, 1.21, 6.665], [8.874, 3.875, 10.53], [1.357, 3.205, 9.676], [0.017, 8.71, 8.84], [10.22, 4.314, 11.398], [3.513, 2.834, 5.875], [0.479, 1.053, 12.307], [6.322, 1.765, 15.178], [0.571, 7.324, 5.43], [4.574, 1.642, 6.248], [4.758, 7.742, 8.268], [3.836, 5.19, 11.608], [0.466, 1.064, 10.657], [6.1, 0.135, 9.656], [2.315, 4.574, 11.963], [0.358, 5.767, 5.869], [9.273, 2.614, 9.575], [0.825, 8.936, 10.265], [5.62, 6.753, 7.331], [9.351, 6.058, 8.395], [1.538, 5.731, 9.839], [8.7, 5.082, 9.481], [4.083, 9.208, 5.854], [4.045, 5.038, 10.018], [1.188, 4.426, 10.753], [9.804, 0.37, 7.088], [9.627, 7.418, 9.162], [4.896, 7.964, 5.129], [0.142, 5.61, 7.49], [4.504, 1.344, 7.852], [6.222, 3.901, 19.587], [2.022, 6.812, 15.163], [0.369, 1.413, 7.792], [4.37, 0.25, 5.43], [1.926, 8.325, 14.518], [9.456, 5.36, 5.134], [1.836, 8.257, 12.863], [3.315, 7.041, 8.435], [0.607, 8.644, 11.87], [6.558, 10.186, 11.157], [8.207, 6.273, 7.281], [3.06, 4.377, 6.188], [7.349, 2.369, 6.877], [2.923, 7.782, 18.657], [9.933, 5.239, 23.815], [6.436, 8.046, 23.87], [8.255, 10.165, 19.636], [1.186, 9.197, 23.439], [9.935, 10.489, 23.816], [8.184, 3.946, 23.444], [10.003, 6.524, 16.518], [1.185, 7.727, 22.048], [1.183, 5.203, 21.857], [2.934, 5.239, 23.81], [5.936, 0.225, 15.652], [4.638, 6.608, 18.346], [2.935, 1.363, 22.34], [3.38, 9.0, 14.838], [8.187, 9.196, 23.443], [6.432, 2.796, 23.871], [6.434, 1.36, 22.345], [1.184, 3.947, 23.438], [8.182, 2.476, 22.057], [4.582, 1.554, 18.311], [2.936, 6.613, 22.34], [8.228, 4.919, 19.741], [4.693, 10.452, 21.858], [8.348, 7.99, 14.335], [2.936, 8.049, 23.866], [4.69, 5.203, 21.859], [4.685, 3.947, 23.441], [0.89, 3.825, 17.897], [2.893, 6.358, 20.252], [1.208, 10.323, 19.75], [8.185, 7.726, 22.054], [5.359, 2.282, 13.964], [8.214, 4.644, 14.758], [8.184, 5.2, 21.86], [1.294, 5.329, 16.229], [10.062, 7.614, 18.453], [2.764, 2.574, 17.738], [4.687, 7.727, 22.052], [9.932, 1.361, 22.343], [3.074, 1.448, 16.006], [9.933, 9.048, 19.991], [4.143, 9.34, 17.849], [6.444, 6.356, 20.218], [8.184, 10.451, 21.861], [6.576, 2.332, 18.343], [6.434, 5.237, 23.817], [9.912, 1.082, 20.104], [8.676, 8.96, 17.77], [3.004, 9.088, 20.11], [1.183, 10.452, 21.856], [9.928, 2.366, 18.36], [9.938, 8.049, 23.866], [4.587, 0.011, 19.701], [4.688, 9.197, 23.441], [1.182, 2.476, 22.049], [1.195, 4.922, 19.712], [2.912, 1.076, 20.265], [6.403, 9.143, 19.399], [9.993, 3.796, 19.995], [6.436, 6.61, 22.344], [4.685, 2.478, 22.051], [9.934, 6.612, 22.342], [6.435, 10.487, 23.819], [2.936, 10.49, 23.809], [10.071, 6.323, 20.123], [2.933, 2.799, 23.864], [1.434, 6.338, 18.187], [4.655, 5.168, 19.807], [8.177, 1.036, 18.15], [9.935, 2.798, 23.868], [1.235, 8.881, 18.21], [2.936, 4.078, 16.367], [3.097, 3.919, 19.352], [7.943, 9.335, 11.126], [8.262, 3.596, 18.18], [9.421, 3.033, 14.705], [8.242, 6.404, 15.61], [9.981, 1.926, 16.306], [6.516, 7.477, 18.332], [0.64, 4.106, 14.812], [7.876, 1.649, 14.755], [1.261, 1.259, 18.279], [0.708, 9.161, 15.193], [6.592, 7.153, 16.38], [6.13, 2.732, 16.459], [2.924, 3.006, 14.102], [6.438, 1.065, 20.151], [7.638, 3.711, 11.52], [8.232, 7.85, 12.36], [9.27, 10.129, 15.681], [10.068, 7.397, 12.006], [4.078, 10.27, 16.092], [8.235, 6.41, 18.408], [6.003, 2.737, 12.032]]}, "structure_after_r2SCAN": {"cell_angstrom": [10.5, 10.5, 29.0], "elements": "Si Si Si O O O O O Si O O O O O O O O O Si O Si O O O Si O O O O O Si O Si O O Si Si O Si Si Si O O O Si O O O Si O O Si O Si Si O O O O O O O O Si O O O Si Si O Si Si Hf O O Hf Hf O Hf O O O O O O Hf O Hf O Hf Hf O O Hf Hf O O O O Hf O O Hf O O O O Hf Hf Hf O Hf O O O O O Hf O O O O O Hf O Hf Hf O Hf O O O Hf O Hf O O O O O Hf O O O O O O O Sn Sn O Sn O O O O O O Nd O O Sn Nd O Sn O Sn", "tags": "10100011001001011011010010101011010110001111011001101101000110010101100012212221222112122222121212221112112111221111212111212122111122222121112111111111111111111111111", "positions_angstrom": [[5.457, 7.593, 11.324], [5.356, 6.507, 5.748], [5.571, 1.514, 9.055], [4.18, 5.397, 5.588], [1.628, 4.806, 5.516], [1.114, 8.47, 7.682], [4.988, 2.287, 10.345], [4.845, 4.143, 12.466], [8.049, 5.33, 5.96], [6.78, 2.412, 8.413], [9.991, 1.928, 12.691], [6.089, 2.103, 5.896], [2.906, 4.525, 7.812], [2.027, 1.223, 12.718], [0.042, 10.028, 5.884], [7.042, 0.921, 11.871], [6.767, 6.722, 11.779], [6.75, 5.894, 5.155], [2.964, 5.592, 8.98], [5.626, 9.136, 11.83], [1.043, 8.726, 6.09], [5.432, 7.786, 9.715], [2.514, 9.02, 5.531], [9.442, 9.755, 8.216], [0.329, 1.983, 9.346], [4.476, 9.098, 7.435], [4.215, 6.716, 11.915], [7.927, 3.803, 6.469], [10.543, 9.867, 12.492], [8.487, 1.21, 6.665], [8.967, 3.876, 10.547], [1.404, 3.159, 9.734], [0.017, 8.71, 8.84], [10.29, 4.363, 11.41], [3.513, 2.834, 5.875], [0.584, 0.899, 12.111], [6.543, 1.563, 14.887], [0.571, 7.324, 5.43], [4.574, 1.642, 6.248], [4.758, 7.742, 8.268], [3.946, 5.145, 11.589], [0.586, 0.876, 10.478], [6.133, 0.059, 9.547], [2.43, 4.514, 11.948], [0.358, 5.767, 5.869], [9.345, 2.579, 9.647], [0.901, 8.861, 10.207], [5.62, 6.753, 7.331], [9.351, 6.058, 8.395], [1.596, 5.709, 9.861], [8.75, 5.052, 9.474], [4.083, 9.208, 5.854], [4.115, 5.032, 9.992], [1.26, 4.41, 10.774], [9.804, 0.37, 7.088], [9.609, 7.422, 9.166], [4.896, 7.964, 5.129], [0.142, 5.61, 7.49], [4.504, 1.344, 7.852], [6.507, 3.628, 19.211], [2.291, 6.587, 14.852], [0.369, 1.413, 7.792], [4.37, 0.25, 5.43], [2.158, 8.126, 14.295], [9.456, 5.36, 5.134], [2.008, 8.152, 12.654], [3.315, 7.041, 8.435], [0.712, 8.524, 11.781], [6.699, 10.125, 11.014], [8.207, 6.273, 7.281], [3.06, 4.377, 6.188], [7.349, 2.369, 6.877], [3.204, 7.503, 18.272], [10.216, 4.942, 23.402], [6.719, 7.749, 23.458], [8.537, 9.885, 19.217], [1.47, 8.9, 23.026], [10.218, 10.192, 23.403], [8.467, 3.649, 23.031], [10.262, 6.244, 16.142], [1.468, 7.43, 21.636], [1.466, 4.906, 21.444], [3.217, 4.942, 23.398], [6.207, 0.013, 15.35], [4.9, 6.307, 17.947], [3.218, 1.066, 21.928], [3.646, 8.75, 14.553], [8.47, 8.899, 23.031], [6.715, 2.499, 23.458], [6.717, 1.063, 21.933], [1.467, 3.65, 23.026], [8.465, 2.178, 21.644], [4.857, 1.263, 17.92], [3.219, 6.316, 21.928], [8.519, 4.654, 19.33], [4.976, 10.155, 21.445], [8.536, 7.896, 14.11], [3.219, 7.752, 23.453], [4.973, 4.906, 21.446], [4.968, 3.65, 23.028], [1.162, 3.554, 17.513], [3.174, 6.072, 19.85], [1.489, 10.043, 19.349], [8.468, 7.429, 21.642], [5.497, 2.053, 13.732], [8.435, 4.458, 14.475], [8.467, 4.903, 21.448], [1.553, 5.083, 15.865], [10.348, 7.358, 18.036], [3.03, 2.31, 17.35], [4.97, 7.43, 21.64], [10.216, 1.064, 21.931], [3.327, 1.195, 15.64], [10.187, 8.753, 19.592], [4.439, 9.059, 17.476], [6.712, 6.083, 19.809], [8.467, 10.154, 21.448], [6.86, 2.063, 17.981], [6.717, 4.94, 23.405], [10.187, 0.79, 19.698], [8.989, 8.723, 17.33], [3.298, 8.8, 19.728], [1.466, 10.155, 21.444], [10.207, 2.087, 17.962], [10.221, 7.752, 23.454], [4.868, -0.274, 19.3], [4.972, 8.9, 23.029], [1.466, 2.179, 21.637], [1.465, 4.643, 19.313], [3.191, 0.794, 19.855], [6.693, 8.86, 19.003], [10.273, 3.512, 19.607], [6.719, 6.314, 21.932], [4.968, 2.18, 21.639], [10.217, 6.315, 21.93], [6.718, 10.19, 23.407], [3.219, 10.192, 23.397], [10.34, 6.034, 19.7], [3.216, 2.502, 23.452], [1.707, 6.07, 17.8], [4.926, 4.869, 19.405], [8.453, 0.768, 17.736], [10.218, 2.502, 23.455], [1.528, 8.604, 17.857], [3.19, 3.823, 15.988], [3.373, 3.638, 18.96], [8.067, 9.248, 10.92], [8.544, 3.328, 17.794], [9.632, 2.858, 14.385], [8.477, 6.231, 15.28], [10.252, 1.684, 15.918], [6.751, 7.189, 17.954], [0.884, 3.867, 14.465], [8.092, 1.471, 14.464], [1.537, 0.983, 17.892], [0.957, 8.921, 15.019], [6.791, 6.89, 16.018], [6.354, 2.551, 16.147], [3.132, 2.789, 13.81], [6.724, 0.777, 19.75], [7.724, 3.753, 11.532], [8.366, 7.754, 12.126], [9.488, 9.931, 15.305], [10.208, 7.253, 11.927], [4.358, 10.043, 15.752], [8.494, 6.162, 18.002], [6.149, 2.671, 11.895]]}, "notes_on_the_results": {"known_limit": "Where our DFT code holds a lanthanide's 4f shell in the core, it uses pslibrary's PAW files with an added f projector. That projector was set by agreement with VASP, so a repeat in VASP isn't wholly independent. "}, "run_times": ["melt and quench of 2 cells with the learned potential PET-MAD, 64 runs (167 atoms): 2,183 to 5,127 s each on 4 vCPUs (AMD EPYC, Intel Xeon).", "r²SCAN relaxation in our DFT code, 128 runs (167 atoms): 126 to 1,354 s each on 16 vCPUs (AMD EPYC, Intel Xeon).", "HSE06 single point in our DFT code, 3 runs (167 atoms): 932 to 1,155 s each on 16 vCPUs (Intel Xeon)."]}